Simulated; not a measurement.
{"formula": "TlYSe2", "space_group": "P6_3/mmc", "property": "Bader charges", "method": {"name": "r²SCAN+rVV10, with Bader's analysis of the density", "program": "our DFT code", "known_error": "In our tests on over 100 crystals, our DFT code's and VASP's mean charges of an element differed by 0.01 e in the median, and by about 0.3 e at most, in perchlorates, where our DFT code's match a calculation with all the electrons."}, "notes": ["A Bader charge is not an oxidation state: in a salt it's usually smaller, and in an alloy it also counts how the atoms share the space.", "Our own script averages the atoms' charges, and gives any maximum of the density on a bond between two like atoms of a non-metal or metalloid to those atoms.", "The values leave out spin–orbit coupling.", "The remaining notes are on the crystal's structure and ground state.", "The gap in r²SCAN+rVV10 is typically 20 to 30% too narrow, by our tests.", "With spin–orbit coupling a gap in r²SCAN+rVV10 is usually too narrow, so it needn't be nearer the real one than the gap without."], "values": {"mean_charges_e": {"Tl": 0.58, "Y": 1.95, "Se": -1.27}, "mean_basin_volumes_Å3": {"Tl": 30.7, "Y": 15.2, "Se": 34.1}}, "structure": {"cell": {"a": 4.129, "c": 15.464}, "sites": [["Tl", "2c", "1/3", "2/3", 0.25], ["Y", "2a", 0, 0, 0], ["Se", "4f", "1/3", "2/3", 0.603]], "relaxed_in": "r²SCAN+rVV10", "starting_structure": "a calculated one from the Alexandria database"}, "ground_state": {"method": "r²SCAN+rVV10", "program": "our DFT code", "energy_above_hull_meV_per_atom": 0, "magnetic_order": "none"}, "run_times": {"this_property": ["Our DFT code, r²SCAN+rVV10 single point with Bader charges (8 atoms, 243 k-points): 17 s on 4 vCPUs (Intel Xeon)."]}}